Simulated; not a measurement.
{"formula": "Rh5Ga2Si", "space_group": "Pbam", "property": "relaxed structure and formation energy", "method": {"name": "r²SCAN", "program": "dft", "known_error": "On alloys and other crystals with few anions or none in our tests, it missed measured formation enthalpies by 0.05 eV per atom and volumes by 1.5% on average. Its competing phases and elements may have used any of our builds. Put on one zero, their energies agreed within 0.13 meV per atom in nine of ten, but about one magnetic run in fifty ended in another state."}, "notes": ["A learned potential took the relaxation's first steps, and DFT finished it. No distortion of lower symmetry was looked for, except any that an order of spins or orbitals brings, so the crystal may be unstable against one.", "The hull is built from a list of measured and predicted phases of these elements, in the same method. Most of those were relaxed by a learned potential and then loosely by DFT, which in a few left the potential's cell as it was.", "In our tests the cohesive energies of 22 transition metals missed by 0.4 eV per atom on average, and a compound carries its elements' errors in proportion.", "The states at the Fermi level are averaged over about 0.1 eV.", "A label such as Rh1 counts that element's sites, in the structure's order.", "The formation energy is relative to fcc Rh, α-Ga and diamond Si.", "Our list of phases has no other structure of this formula, so none was compared."], "structure": {"cell": {"a": 5.272, "b": 10.067, "c": 4.055}, "sites": [["Rh", "2a", 0, 0, 0], ["Rh", "4g", 0.1354, 0.276, 0], ["Rh", "4h", 0.163, 0.6058, 0.5], ["Ga", "4h", 0.1328, 0.8593, 0.5], ["Si", "2c", 0, 0.5, 0]], "relaxed_in": "r²SCAN", "before_relaxation": {"source": "a calculated one from the Alexandria database", "space_group": "Pbam", "cell": {"a": 5.341, "b": 10.155, "c": 4.091}, "sites": [["Rh", "2a", 0, 0, 0], ["Rh", "4g", 0.1353, 0.2759, 0], ["Rh", "4h", 0.1637, 0.6052, 0.5], ["Ga", "4h", 0.1319, 0.8586, 0.5], ["Si", "2c", 0, 0.5, 0]]}}, "values": {"formation_energy_eV_per_atom": -0.678, "energy_above_hull_meV_per_atom": 0, "cohesive_energy_eV_per_atom": 5.37, "band_gap_eV": 0.0, "states_at_fermi_level_per_eV_per_atom": 0.42, "unenhanced_sommerfeld_coefficient_mJ_per_K2_per_mol_of_atoms": 0.98, "density_g_per_cm3": 10.52, "volume_Å3_per_atom": 13.45, "magnetic_order": "none", "dimensions_of_bonding": 3, "is_polar": false, "nearest_neighbours_Å": {"Rh–Si": 2.37, "Rh–Ga": 2.5}, "neighbours": {"Rh1": "4 Ga at 2.57 Å, 2 Si at 2.64 Å and 8 Rh (2 at 2.87, 4 at 2.90 and 2 at 2.96 Å)", "Rh2": "1 Si at 2.37 Å, 4 Ga (2 at 2.51 and 2 at 2.82 Å) and 8 Rh at 2.69 to 2.96 Å", "Rh3": "2 Si at 2.45 Å, 4 Ga at 2.50 to 2.82 Å and 7 Rh at 2.74 to 2.90 Å", "Ga": "10 Rh at 2.50 to 2.82 Å", "Si": "8 Rh (2 at 2.37, 4 at 2.45 and 2 at 2.64 Å) [cube]"}, "shortest_distances_of_other_pairs_Å": {"Ga–Si": 3.14, "Ga–Ga": 3.16}, "lowest_mixture_of_other_formulas": [{"formula": "Rh2Ga", "space_group": "Pnma", "share_of_atoms": 0.375, "formation_energy_eV_per_atom": -0.487, "structure_is_from": "Alexandria"}, {"formula": "Rh2Si", "space_group": "Pnma", "share_of_atoms": 0.375, "formation_energy_eV_per_atom": -0.748, "structure_is_from": "the Materials Project"}, {"formula": "RhGa", "space_group": "Pm-3m", "share_of_atoms": 0.25, "formation_energy_eV_per_atom": -0.727, "structure_is_from": "the Materials Project"}], "energy_above_that_mixture_meV_per_atom": -33}, "notes_on_the_results": {"notes": ["The relaxed crystal is itself among the listed phases, one from Alexandria.", "No lower state came from starting with parallel spins."]}, "run_times": {"relaxation_and_ground_state": ["The learned potential PET-MAD, first guess at the structure, which DFT may not use (16 atoms): 12 s on 4 vCPUs (AMD EPYC).", "r²SCAN single point, 2 runs (16 atoms): 15 s (168 k-points, light settings) and 24 s (48 k-points, spin-polarised) on 4 vCPUs (AMD EPYC).", "r²SCAN single point, 3 runs (16 atoms): from 11 s (168 k-points, spin-polarised, light settings) to 14 s (400 k-points) on 16 vCPUs (AMD EPYC), summing to 37 s.", "r²SCAN relaxation (16 atoms, 180 k-points, 5 steps): 10 s on 16 vCPUs (AMD EPYC).", "r²SCAN single point with band energies (16 atoms, 210 k-points, bands at 197 k-points): 17 s on 16 vCPUs (AMD EPYC).", "Together these used 20 vCPU-minutes."]}}